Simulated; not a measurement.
{"formula": "TiP2O7", "space_group": "Pa-3", "property": "band gap under pressure", "method": {"name": "r²SCAN, from cells of slightly less and more volume with the shape and atoms relaxed, at 0 K", "program": "dft", "known_error": "In our tests of r²SCAN on nine mostly stiff crystals without moments, the gap's dE/d ln V was on average 1.0 eV from the measured one and its dE/dP 7 meV per GPa, though a soft crystal's error per GPa can be many times that."}, "notes": ["The remaining notes are on the crystal's structure and ground state.", "A real form can lie above another if it is made at high pressure or temperature. DFT can also misrank two forms, as r²SCAN puts rutile above anatase, and hcp Co above bcc.", "In a wide-gap oxide of Ti, V, Nb, Ta, Mo or W, the gap in r²SCAN is typically 0 to 15% below the measured edge of absorption, by our tests."], "values": {"gap_slope_with_pressure_meV_per_GPa": 47.4, "gap_slope_with_log_volume_eV": -6.57, "least_direct_gap_slope_with_log_volume_eV": -6.36, "hydrostatic_bulk_modulus_GPa": 139}, "structure": {"cell": {"a": 8.142}, "sites": [["Ti", "4a", 0, 0, 0], ["P", "8c", 0.3883, 0.3883, 0.3883], ["O", "4b", 0.5, 0.5, 0.5], ["O", "24d", 0.0583, 0.7129, 0.4147]], "relaxed_in": "r²SCAN", "starting_structure": "a calculated one from the Materials Project"}, "ground_state": {"method": "r²SCAN", "program": "dft", "energy_above_hull_meV_per_atom": 26, "band_gap_eV": 3.29, "magnetic_order": "none"}, "notes_on_the_results": {"notes": ["With 2% less and more volume (steps of 0.02 in ln V), and the shape and atoms relaxed, the pressure changes by +2.81 and −2.73 GPa, which is a bulk modulus of 139 GPa.", "The r²SCAN gap changes by +129 meV when squeezed and by −134 meV when stretched, so dE/d ln V is −6.57 eV and dE/dP is 47.4 meV per GPa.", "The least direct gap changes by +125 meV when squeezed and by −129 meV when stretched, so its dE/d ln V is −6.36 eV and its dE/dP is 45.9 meV per GPa.", "The remaining notes are on the crystal's structure and ground state.", "The crystal lies 26 meV per atom above another structure of this formula, one built by analogy with a form of TiAs₂O₇, in space group P2_1/c."]}, "run_times": {"this_property": ["r²SCAN relaxation in a fixed cell, 3 runs (40 atoms, 5×5×5 k-mesh): from 17 s (3 steps) to 30 s (5 steps) on 16 vCPUs (AMD EPYC), summing to 72 s.", "r²SCAN single point with band energies, 3 runs (40 atoms, 3×3×3 k-mesh, bands at 8 k-points): 7 to 9 s each on 16 vCPUs (AMD EPYC), summing to 24 s.", "Together these used 26 vCPU-minutes."]}}